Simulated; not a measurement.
{"formula": "MgAuAl", "space_group": "P-62m", "property": "optical response and colour of a metal", "method": {"name": "r²SCAN", "program": "dft", "known_error": "In our tests on 21 metals, its reflectance near 633 nm missed the measured one by 4 percentage points in the median, but by 19 to 28 in copper, TiN and AuAl₂, and in an earlier test by 38 in VN."}, "notes": ["The spectrum is that of independent particles, without local fields or spin–orbit coupling. The free electrons' damping isn't calculated, but taken as 0.1 eV. The transitions between bands are smeared by 0.1 eV, and their lifetimes, which would smooth peaks and dips, are left out.", "A reflectance is a flat surface's at normal incidence, and the colour is that of its mirror reflection in daylight. They and ε are means over polarisations. The film is free-standing and has that mean ε, and the sunlight is AM1.5G. The sphere is far smaller than the wavelength, and a value for a range is a mean over photon energy. The dip is the lowest clear local minimum from 390 to 750 nm, and its place is only rough.", "r²SCAN puts the filled d bands of Au too high, so any transitions from them begin too low, in a true metal by some tenths of an eV.", "The lowest plasmon is taken as the first energy at which ε₁ rises through zero with an ε₂ under 2, or under 5 if that zero is sharp. The strongest peak of energy loss can lie far higher. Over 8 eV ε₁ often grazes zero, so the plasmon can be many eV wide, and another zero could have counted. Its energy hasn't been tested against measurement."], "caution": "The crystal's structure or ground state is in some doubt; see the notes after the results.", "values": {"unscreened_plasma_energy_of_free_electrons_eV": 6.19, "polarisation_of_plasmon_and_onset": "none, as they are those of the mean ε", "lowest_plasmon_eV": 12.33, "interband_onset_eV": null, "reflectance_percent": {"450 nm": 64, "550 nm": 77, "633 nm": 81, "650 nm": 82}, "permittivity_at_633_nm": {"ε1": -22, "ε2": 14}, "dip_in_reflectance": {"wavelength_nm": 430, "reflectance_percent": 60}, "interband_ε2": {"0.5 eV": 164, "0.75 eV": 86, "1 eV": 52, "1.25 eV": 30, "1.5 eV": 23, "2 eV": 13, "3 eV": 9.1, "5 eV": 3.7}, "plasmonic_quality_−ε1/ε2_at_633_nm": 1.6, "colour_CIELAB": {"L*": 90, "a*": 0, "b*": 10, "C*": 10}, "sunlight_absorbed_by_an_opaque_piece_percent": 21, "daylight_through_a_10_nm_film_percent": 28, "width_of_hyperbolic_range_eV": 0.0, "absorption_of_a_small_sphere_in_water_um2_per_um3": {"400 to 700 nm": 16, "700 to 1350 nm": 2.3}, "mean_interband_ε2_from_800_to_2500_nm": 60}, "structure": {"cell": {"a": 6.745, "c": 4.114}, "sites": [["Mg", "3f", 0.4151, 0, 0], ["Au", "1a", 0, 0, 0], ["Au", "2d", "1/3", "2/3", 0.5], ["Al", "3g", 0.7551, 0, 0.5]], "relaxed_in": "r²SCAN", "starting_structure": "a calculated one from the Alexandria database"}, "ground_state": {"method": "r²SCAN", "program": "dft", "energy_above_hull_meV_per_atom": 32, "magnetic_order": "none"}, "notes_on_the_results": {"notes": ["With the transitions between bands, the lowest plasmon lies at 12.33 eV, where the mean ε₁ rises through zero and ε₂, with the free electrons' part, is 1.3.", "The mean ε₂ of the transitions between bands is already over 1 at 0.3 eV, the lowest energy that is looked at, so no onset is given. A clear window, in which it stays under 1 just above the plasmon, is looked for only where the plasmon lies under 5 eV.", "At 633 nm, depending on the polarisation, it reflects 82% across c and 79% along c, a contrast of 4 points by the unrounded values.", "The absorption of a small sphere of it in water has no strong, clear peak between 0.5 and 5 eV, but rises to 143 μm² per μm³ by 5 eV. The sphere's plasmon needs ε₁ near −3.5 and a small ε₂.", "From 2.82 eV to 3.08 eV, ε₁ is negative for one polarisation and positive for another. But to count as hyperbolic it has to be larger in size than ε₂ in both, and no such range is 0.05 eV wide. Within that stretch it comes nearest at 2.92 eV, where ε is −10 + 7.8i across c and 2.1 + 9.8i along c.", "The remaining notes are on the crystal's structure and ground state.", "The crystal lies 32 meV per atom above another structure of this formula, one built by analogy with a form of CaAuAl, in space group Pnma."]}, "run_times": {"this_property": ["r²SCAN single point with independent-particle optics (9 atoms, 539 k-points, 99 bands, k·p interpolation between the k-points): 1.9 min on 4 vCPUs (Intel Xeon)."]}}